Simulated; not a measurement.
{"title": "On fluorinated monoclinic ZrO₂(-111), with 18.0 F per nm², one Zr atom takes 1 tfac in exchange for the surface's halide", "sort": "ligand exchange", "process": "A model of a step in thermal atomic layer etching. Materials and reagents are varied systematically, so this pair needn't be a known or workable etch.", "surface": "fluorinated monoclinic ZrO₂(-111), with 18.0 F per nm². The reacting atom is one of the top Zr atoms, chosen for its bonds to F. As prepared it has 5 F and 3 O as neighbours, of which 1 F is terminal. But the starting surface here is a rebuilt form that a search found, 0.85 eV below the prepared one in r²SCAN+rVV10, in which the Zr atom has already come out onto the surface, 6.4 Å from its site, and has 6 F as neighbours. An O and an F have also traded sites 8 Å from that atom, which gives 0.2 eV of that gain.", "notation": "Each energy is that of its equation's right side less the left, so it's negative where energy is released. What isn't in square brackets is a gas. tfac is trifluoroacetylacetonate.", "series": [{"series": "On fluorides and fluorinated surfaces, a metal atom takes 1 tfac in exchange for the surface's halide", "what_changes": "the surface", "here": "fluorinated monoclinic ZrO₂(-111), with 18.0 F per nm²"}, {"series": "On fluorinated monoclinic ZrO₂(-111), with 18.0 F per nm², one Zr atom takes 1 of an anionic ligand in exchange for the surface's halide", "what_changes": "the ligand", "here": "tfac"}, {"series": "On fluorinated monoclinic ZrO₂(-111), with 18.0 F per nm², one Zr atom takes one tfac after another", "what_changes": "their number", "here": 1}], "method": {"slab": "The slab was cut from the bulk crystal, with 3 trilayers, of which the lowest is held. Some of the top layer's O were each exchanged for two F, at places that were sought with the learned potential PET-MAD and ranked in r²SCAN+rVV10. That layer is an oxyfluoride, with about a quarter of the F below the surface. Its back has the same ending, which is held too. For this record DFT relaxed all but the 48 held atoms of the slab's 132 (Zr₃₆O₄₈F₄₈), in a periodic cell of 11.97 by 12.18 Å at 114° (1.33 nm²) that is 30 Å high.", "dft": "Plane-wave PAW DFT in our DFT code, with a cutoff of 570 eV (around which the plane waves fade out), the Γ point alone, Gaussian smearing of 0.02 eV and a dipole correction. Each gas is one molecule in a box, at the same cutoff. Structures were converged on r²SCAN+rVV10's own forces, to 0.03 eV/Å unless a doubt says otherwise, by our optimiser, in which a learned potential only chooses the next point. Each energy is then a single point with a search for lower electronic states, magnetic ones included. The values in HSE06-D3(BJ), rev-vdW-DF2, RPBE and ωB97M-V are such single points on r²SCAN+rVV10's structures, and not those methods' own minima or saddles. RPBE has no dispersion term, so can put a state that dispersion binds, as it does a large adsorbed molecule, far too high.", "search": "Each changed surface was searched with the potential PET-MAD-S 1.6, learned from r²SCAN without spin, with D3(BJ) added, in 672 to 768 relaxations from random starts, short hot dynamics, ligands placed anew and hops of anions. Only forms in which every ligand is whole and bonded to the reacting atom, and no other metal atom has moved by over 1.6 Å, were counted. Those counts include a deeper search, from new starts and with more moves of anions, for the starting surface, the surface with 1 tfac on its Zr atom and 1 F fewer and the surface without its Zr atom and 4 F. The prepared surface stays the start unless DFT puts another form over 0.1 eV lower. For the surface with 1 tfac on its Zr atom and 1 F fewer, DFT also relaxed a form that was found from another start, or on the matching slab of Hf. A further search began from a form of the state before that DFT had relaxed. The vacancy was also searched without the limit on moves, which found nothing over 0.1 eV below the given form. More starts were then made from these states' forms and their relatives' (with other ligands, or more or fewer, on this slab or a like one), and most were first relaxed and ranked with a second learned potential. Such a start led DFT to the given form of [the starting surface] and [the surface without its Zr atom and 4 F]. This record's counts and times leave out that ranking, and the starts that weren't kept. Molecules' shapes and spins were searched with the learned potential OrbMol-v2. DFT relaxed the lowest one or few of each, and its own lowest is given. A lower form may exist."}, "known_errors": ["This sort missed our check against the temperatures at which chlorosilanes and TiCl₄ begin to etch fluoride powders, which tests only an order. Over 17 cases, the energy of an atom's whole removal from one flat face in r²SCAN+rVV10 put 28 of 38 like pairs (74%) in the measured order, where the mark was 75% and chance gives 50%. Those cases rest on seven slabs, and no other ligand or sort of surface was tested.", "A search with twice the effort and another seed led DFT to a form of one of the changed surfaces over 0.1 eV lower in 11 of 46 repeated cases (by up to 1.33 eV). Those repeats were made without any deeper search. On halides, slabs with 1.5 to 2.1 times the atoms changed 12 cases' energies by 0.076 eV on average (2.1% of their mean size), and by at most 0.22. VASP, on the same structures and where it found the same total moments, changed 26 cases' energies by 0.035 eV on average (1.3% of their mean size), and by at most 0.18. A finer k-mesh changed 24 cases' energies by 0.007 eV on average (0.2% of their mean size), and by at most 0.08.", "With two or more ligands on the atom, one search alone can miss a far lower form. ", "Molecules and crystals passed our check of the changes between like cases, against measured or tabulated enthalpies, which include the vibrations that these energies lack. r²SCAN+rVV10's mean errors, with their shares of the enthalpies' mean size, were 0.17 eV (5%) for 19 sublimations of halides, 0.10 eV (9%) for 13 gaseous dimers and adducts, 0.31 eV (33%) for 9 gas reactions that each exchange two to four F for Cl (half of it from InF₃ alone) and 0.33 eV (35%) for 4 reactions that form gaseous acetylacetonates. In the first two groups its values mostly lie above the enthalpies. On r²SCAN+rVV10's structures the four shares were 4, 8, 50 and 52% in HSE06-D3(BJ); 11, 10, 39 and 46% in rev-vdW-DF2; 43, 42, 41 and 53% in RPBE; 4, 5, 35 and 24% in ωB97M-V.", "Energies are electronic ones, extrapolated to no smearing, with no zero-point, thermal or entropy terms and no spin–orbit coupling. They hold for this slab and coverage, and the slab's size wasn't varied for this case.", "These are differences between minima. No barrier was calculated, nor any decomposition of the ligands, and each gas is the one written molecule, though some would condense or form larger ones."], "values": [{"quantity": "energy to take up the last ligand from its acid", "definition": "[the starting surface] + Htfac → [the surface with 1 tfac on its Zr atom and 1 F fewer] + HF", "eV": {"r²SCAN+rVV10": -0.8, "HSE06-D3(BJ)": -0.86, "rev-vdW-DF2": -0.49, "RPBE": 0.91, "ωB97M-V": -0.98}, "agreement": "The 4 methods with dispersion agree on the sign, and span 0.49 eV, or 61% of r²SCAN+rVV10's value. RPBE, without dispersion, has the opposite sign to r²SCAN+rVV10."}, {"quantity": "energy for the atom to leave with its ligands", "definition": "[the surface with 1 tfac on its Zr atom and 1 F fewer] → [the surface without its Zr atom and 4 F] + ZrF₃(tfac)", "eV": {"r²SCAN+rVV10": 3.34, "HSE06-D3(BJ)": 3.2, "rev-vdW-DF2": 2.58, "RPBE": 0.19, "ωB97M-V": 3.49}, "agreement": "The 4 methods with dispersion agree on the sign, and span 0.91 eV, or 27% of r²SCAN+rVV10's value. RPBE, without dispersion, has the same sign as r²SCAN+rVV10."}, {"quantity": "energy for the atom to leave as its plain halide", "definition": "[the starting surface] → [the surface without its Zr atom and 4 F] + ZrF₄", "eV": {"r²SCAN+rVV10": 2.66, "HSE06-D3(BJ)": 2.46, "rev-vdW-DF2": 2.09, "RPBE": 0.89, "ωB97M-V": 2.71}, "agreement": "The 4 methods with dispersion agree on the sign, and span 0.62 eV, or 23% of r²SCAN+rVV10's value. RPBE, without dispersion, has the same sign as r²SCAN+rVV10."}, {"quantity": "energy of the whole removal from this site", "definition": "[the starting surface] + Htfac → [the surface without its Zr atom and 4 F] + ZrF₃(tfac) + HF", "eV": {"r²SCAN+rVV10": 2.54, "HSE06-D3(BJ)": 2.34, "rev-vdW-DF2": 2.09, "RPBE": 1.1, "ωB97M-V": 2.51}, "agreement": "The 4 methods with dispersion agree on the sign, and span 0.45 eV, or 18% of r²SCAN+rVV10's value. RPBE, without dispersion, has the same sign as r²SCAN+rVV10."}], "notes": ["With 1 tfac, 1 of the surface's own O has changed site. That state's energy includes this, on which the methods can differ much."], "states": {"about": "All of these are r²SCAN+rVV10's, unless a key names another method. An atom's number is its place in the cell, and a bonded neighbour is any atom within about 1.3 times the sum of the covalent radii. A slab's gap and edges are those of the whole thin slab at its k-points, surface states and underside included, so they aren't the material's own. Where a molecule has no bound empty level, its LUMO is a state of its box. The dipole is the whole cell's, and is positive where its positive end is on top. Numbers differ from state to state. Positions are those of the reacting atom, its ligands and their bonded neighbours, or of the atoms around a vacancy, with the vacuum along +z.", "each": [{"state": "the starting surface", "formula": "Zr₃₆O₄₈F₄₈", "other_starts_relaxed_by_dft_lie_higher_by_eV": [0.19, 0.33, 0.33, 0.37, 0.37, 0.43, 0.43, 0.85], "bonded_neighbours_Å": {"Zr112": "F128 1.89, F131 1.89, F95 1.90, F124 2.22, F130 2.22, F127 2.24"}, "bonds_that_tie_it_to_the_surface_Å": {"Zr112": [2.22, 2.22, 2.24]}, "bader_charges_e": {"Zr112": 2.82}, "gap_eV": {"r²SCAN+rVV10": 4.6, "HSE06-D3(BJ)": 5.74}, "band_edges_from_the_vacuum_eV": {"r²SCAN+rVV10": {"highest_filled": -9.79, "lowest_empty": -5.18}, "HSE06-D3(BJ)": {"highest_filled": -10.65, "lowest_empty": -4.91}}, "dipole_e_Å": -0.2, "positions_Å": "F95 0.27 -3.77 18.82; Zr112 -0.48 -2.16 18.16; F124 -1.20 -0.70 16.65; F127 0.88 -2.41 16.40; F128 -1.99 -1.82 19.26; F130 -1.85 -3.40 16.92; F131 0.73 -0.84 18.77"}, {"state": "the surface with 1 tfac on its Zr atom and 1 F fewer", "formula": "Zr₃₆C₅H₄O₅₀F₅₀", "other_starts_relaxed_by_dft_lie_higher_by_eV": [0.08, 0.17, 0.2, 0.39, 0.77, 1.38, 1.38, 1.44, 1.46], "bonded_neighbours_Å": {"Zr112": "F118 1.89, F100 2.07, F129 2.08, F121 2.16, O132 2.04, O141 2.09"}, "bonds_that_tie_it_to_the_surface_Å": {"Zr112": [2.07, 2.08, 2.16]}, "ligands'_bonds_to_metal_atoms_Å": ["tfac: O132–Zr112 2.04, O141–Zr112 2.09"], "rise_from_its_starting_place_Å": -0.12, "bader_charges_e": {"Zr112": 2.82, "O132": -1.21, "O141": -1.23, "sum over the ligands": -0.54}, "gap_eV": {"r²SCAN+rVV10": 3.56, "HSE06-D3(BJ)": 4.42}, "band_edges_from_the_vacuum_eV": {"r²SCAN+rVV10": {"highest_filled": -7.72, "lowest_empty": -4.16}, "HSE06-D3(BJ)": {"highest_filled": -8.25, "lowest_empty": -3.84}}, "dipole_e_Å": 0.9, "positions_Å": "F100 -1.24 -0.53 16.66; Zr112 -0.53 -1.90 18.04; F118 -1.79 -1.82 19.45; F121 0.84 -2.34 16.43; F129 -1.72 -3.26 17.00; O132 0.99 -2.84 19.02; C133 2.24 -2.49 19.07; C134 3.17 -3.68 19.24; F135 2.86 -4.38 20.34; F136 3.03 -4.50 18.18; F137 4.45 -3.32 19.32; C138 2.73 -1.22 18.97; C139 1.87 -0.10 18.78; C140 2.40 1.28 18.85; O141 0.63 -0.25 18.56; H142 3.79 -1.05 19.05; H143 1.67 2.00 18.50; H144 2.67 1.50 19.89; H145 3.33 1.36 18.27"}, {"state": "Htfac", "formula": "C₅H₅O₂F₃", "bonded_neighbours_Å": {"H1": "O11 1.02"}, "bader_charges_e": {"H1": 0.65, "O11": -1.19}}, {"state": "HF", "formula": "HF", "bonded_neighbours_Å": {"H1": "F2 0.92"}, "bader_charges_e": {"H1": 0.72, "F2": -0.72}}, {"state": "the surface without its Zr atom and 4 F", "formula": "Zr₃₅O₄₈F₄₄", "other_starts_relaxed_by_dft_lie_higher_by_eV": [0.06, 0.09, 0.1, 0.12, 0.15, 1.17, 1.21, 1.3, 1.33, 1.37], "bonded_neighbours_Å": {"F123": "Zr105 1.89", "F126": "Zr111 1.89", "F121": "Zr102 1.89", "Zr105": "F123 1.89, F99 2.23, O92 2.12, O109 2.15, O89 2.19, O86 2.23, O79 2.25", "F124": "Zr106 1.90", "Zr112": "F127 1.88, F117 2.12, F100 2.24, F114 2.41, O85 2.06, O109 2.15, O89 2.16", "Zr106": "F124 1.90, F119 2.19, O88 2.11, O108 2.13, O85 2.16, O91 2.25, O80 2.30"}, "gap_eV": {"r²SCAN+rVV10": 4.55, "HSE06-D3(BJ)": 5.69}, "dipole_e_Å": 0.01, "positions_Å": "Zr105 8.45 9.46 14.56; Zr106 14.61 13.20 14.60; Zr112 11.37 10.92 15.24; F121 5.50 10.90 16.69; F123 8.24 9.57 16.44; F124 14.81 12.93 16.47; F126 4.81 7.33 17.01"}, {"state": "ZrF₃(tfac)", "formula": "ZrC₅H₄O₂F₆", "other_starts_relaxed_by_dft_lie_higher_by_eV": [0.01], "bonded_neighbours_Å": {"Zr1": "F4 1.90, F2 1.90, F3 1.91, O5 2.12, O14 2.17"}, "bader_charges_e": {"Zr1": 2.76, "F2": -0.69, "F3": -0.7, "F4": -0.69, "O5": -1.23, "O14": -1.25}, "homo_lumo_gap_eV": {"r²SCAN+rVV10": 3.74, "HSE06-D3(BJ)": 4.58}, "positions_Å": "Zr1 10.60 7.42 9.93; F2 12.07 6.48 9.18; F3 9.49 5.96 10.47; F4 10.97 8.23 11.62; O5 8.94 8.03 8.75; C6 8.71 8.99 7.95; C7 7.30 8.94 7.36; F8 7.13 7.79 6.69; F9 6.39 8.99 8.33; F10 7.06 9.95 6.51; C11 9.56 10.02 7.60; C12 10.87 10.09 8.14; C13 11.78 11.20 7.76; O14 11.31 9.23 8.95; H15 9.23 10.77 6.91; H16 12.74 10.79 7.43; H17 12.00 11.79 8.66; H18 11.37 11.85 7.00"}, {"state": "ZrF₄", "formula": "ZrF₄", "bonded_neighbours_Å": {"Zr1": "F5 1.90, F3 1.90, F2 1.90, F4 1.90"}, "bader_charges_e": {"Zr1": 2.75, "F5": -0.69}}]}, "run_times": ["r²SCAN+rVV10 relaxation in our DFT code, with the learned potential PET-MAD choosing the steps, 40 runs (127 to 145 atoms): 41 to 286 s each on 16 vCPUs (AMD EPYC, AMD EPYC 9755, Intel Xeon).", "r²SCAN+rVV10 single point in our DFT code, with a search for lower electronic states, 40 runs (127 to 145 atoms): 79 to 504 s each on 16 vCPUs (AMD EPYC, AMD EPYC 9755, Intel Xeon).", "search for low forms with the learned potential PET-MAD and D3(BJ), 9 runs (127 to 145 atoms): 1,412 to 5,855 s each on 16 vCPUs (AMD EPYC, Intel Xeon).", "search for low forms with the learned potential PET-MAD and D3(BJ), 2 runs (132 atoms): 2,909 to 4,368 s each on 32 vCPUs (AMD EPYC, Intel Xeon).", "rev-vdW-DF2 single point in our DFT code, with a search for lower electronic states, 4 runs (127 to 145 atoms): 74 to 159 s each on 16 vCPUs (AMD EPYC, AMD EPYC 9755).", "RPBE single point in our DFT code, with a search for lower electronic states, 4 runs (127 to 145 atoms): 51 to 87 s each on 16 vCPUs (AMD EPYC, AMD EPYC 9755).", "HSE06-D3(BJ) single point in our DFT code, with a search for lower electronic states, 4 runs (127 to 145 atoms): 18 to 24 s each on one H100.", "ωB97M-V single point in our DFT code, with a search for lower electronic states, 4 runs (127 to 145 atoms): 46 to 72 s each on one H100.", "search for a molecule's low forms with the learned potential OrbMol-v2, 4 runs (2 to 18 atoms): 13 to 135 s each on 8 vCPUs (AMD EPYC, Intel Xeon).", "r²SCAN+rVV10 relaxation of a molecule in our DFT code, with the learned potential OrbMol-v2 choosing the steps, 5 runs (2 to 18 atoms): 12 to 62 s each on 16 vCPUs (AMD EPYC).", "r²SCAN+rVV10 single point of a molecule in our DFT code, with a search for lower electronic states, 3 runs (15 to 18 atoms): 43 to 126 s each on 16 vCPUs (AMD EPYC, AMD EPYC 9755, Intel Xeon).", "rev-vdW-DF2 single point of a molecule in our DFT code, with a search for lower electronic states, 2 runs (15 to 18 atoms): 20 to 31 s each on 16 vCPUs (AMD EPYC).", "RPBE single point of a molecule in our DFT code, with a search for lower electronic states, 2 runs (15 to 18 atoms): 10 to 27 s each on 16 vCPUs (AMD EPYC, Intel Xeon 6975P-C).", "HSE06-D3(BJ) single point of a molecule in our DFT code, with a search for lower electronic states, 2 runs (5 to 15 atoms): 12 to 19 s each on one H200.", "ωB97M-V single point of a molecule in our DFT code, with a search for lower electronic states, 2 runs (5 to 15 atoms): 14 to 22 s each on one H200.", "r²SCAN+rVV10 single point of a molecule in our DFT code, with a search for lower electronic states, 2 runs (2 to 5 atoms): 32 to 44 s each on 8 vCPUs (AMD EPYC).", "rev-vdW-DF2 single point of a molecule in our DFT code, with a search for lower electronic states, 2 runs (2 to 5 atoms): 18 to 20 s each on 8 vCPUs (AMD EPYC).", "RPBE single point of a molecule in our DFT code, with a search for lower electronic states, 2 runs (2 to 5 atoms): 9 to 12 s each on 8 vCPUs (AMD EPYC).", "HSE06-D3(BJ) single point of a molecule in our DFT code, with a search for lower electronic states (2 atoms): 19 s on 8 vCPUs (AMD EPYC).", "ωB97M-V single point of a molecule in our DFT code, with a search for lower electronic states (2 atoms): 66 s on 8 vCPUs (AMD EPYC).", "HSE06-D3(BJ) single point of a molecule in our DFT code, with a search for lower electronic states (18 atoms): 11 s on one H100.", "ωB97M-V single point of a molecule in our DFT code, with a search for lower electronic states (18 atoms): 22 s on one H100."]}